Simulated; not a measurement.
{"formula": "Sr4Zn6F19", "space_group": "I23", "property": "orbital make-up of the electronic states", "method": {"name": "r²SCAN, with Löwdin's projections of the states", "program": "our DFT code", "known_error": "In our tests on 61 crystals, our DFT code and VASP agreed within 0.05 eV on a centre and 1 point on a share nine times in ten, but another choice of orbitals often changes a share by 10 to 60% of itself, and typically moves a centre by 0.1 eV, or by 0.3 for an early metal's d and 0.7 for a metal's p."}, "notes": ["Our DFT code projects the states on free atoms' orbitals, made orthogonal by Löwdin's method, and our own script averages over energy, so counts and shares are approximate.", "A shell's centre is the mean energy of the middle 80% of its filled states, over all its element's atoms, and its marks are the means around their 10% and 90% points. Its count includes its share of the bonds, so a formally empty shell has one too.", "In our tests against measurement (in arXiv:1505.05245 and arXiv:2007.11150), r²SCAN put the d states of Zn and Cd 1.6 to 3.2 eV too high.", "Energies are from the Fermi level, and states are counted down to −12 eV, or −17 for Zn 3d. A shell may have gaps between its marks, so its centre is a mean and needn't be a level. Weight in a distant band can pull a mark far out, and the centre too.", "Densities of states are of both spins, and are converged to about 5%, except beside narrow peaks and in dips. Those at the Fermi level are averaged over about 0.1 eV, so beside a steep edge they take in its tail.", "The empty d shell of Sr is projected on for the shares, and not for the counts.", "The d shell of Sr is wide enough to take in part of the neighbours' states, so its weight at the Fermi level can be too high."], "caution": "Some of these results are doubtful; see the notes after them.", "values": {"filled_shells": {"Zn 3d": {"electrons_per_atom": 10.0, "centre_eV": -8.89, "lower_mark_eV": -10.3, "upper_mark_eV": -6.8}, "F 2p": {"electrons_per_atom": 5.8, "centre_eV": -8.4, "lower_mark_eV": -10.3, "upper_mark_eV": -6.7}}, "states_at_the_fermi_level_per_eV_per_atom": 0.07, "mean_states_per_eV_per_atom_in_ranges_from_the_fermi_level": {"−1.5 to 0 eV": 0.023, "−0.3 to 0 eV": 0.055, "0 to 0.3 eV": 0.084, "0 to 1.5 eV": 0.089}, "shares_at_the_fermi_level_percent": {"F 2p": 15, "Sr 4d": 3, "the rest": 82}, "states_at_the_fermi_level_per_eV_per_atom_of_its_element": {"Sr 4d": 0.017, "Zn 3d": 0.001, "F 2p": 0.016}}, "structure": {"cell": {"a": 9.11}, "sites": [["Sr", "8c", 0.1629, 0.1629, 0.1629], ["Zn", "12e", 0.166, 0.5, 0], ["F", "2a", 0, 0, 0], ["F", "12d", 0.341, 0, 0], ["F", "24f", 0.0535, 0.2866, 0.6856]], "relaxed_in": "r²SCAN", "starting_structure": "a calculated one from the Alexandria database"}, "ground_state": {"method": "r²SCAN", "program": "our DFT code", "energy_above_hull_meV_per_atom": 84, "magnetic_order": "none"}, "notes_on_the_results": {"notes": ["What a shell has below the lowest energy that is counted, as in the 2s bands of N, O and F, is left out, so its count can be short. That limit may run through a band here, so the marks and centres of F 2p may depend on it.", "Within 1.5 eV of the Fermi level the density of states, per eV and atom and averaged over about 0.1 eV, is highest (0.16) at the upper end of that range. Unaveraged, it is under 0.002, as in a gap or a very light band, from about −6.08 to −1.03 eV.", "The rest of the states lies in shells that aren't named, such as most elements' outer s, or in no orbital, as between the atoms. At the Fermi level it is so large that the named shells are a poor description. Most metals' empty p shells aren't projected on, so their neighbours' counts and shares take in part of that weight.", "The remaining notes are on the crystal's structure and ground state.", "The ground state's Fermi level lies about 1.0 eV above a gap of about 5.1 eV, with 1 electron between them for every 29 atoms.", "In our runs, under 1% of the halogen-rich crystals that began from a measured structure were metals without moments. So the real crystal may distort, split its valences or take moments, and have a gap, though HSE06 seldom opened one in such a metal's own structure."]}, "run_times": {"this_property": ["Our DFT code, r²SCAN single point with density of states, 2 runs (29 atoms, 6×6×6 k-mesh, 10×10×10 k-mesh for the density of states): 57 to 74 s each on 16 vCPUs (AMD EPYC).", "Of these, the runs added for the analysis of the shells (methods run: r²SCAN) used 15 vCPU-minutes.", "Of these, the runs added for the analysis of the Fermi level (methods run: r²SCAN) used 20 vCPU-minutes.", "A calculation may also rest on runs that weren't added for it."]}}